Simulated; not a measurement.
{"property": "adsorption energy", "adsorbate": "Ga(tBu)3", "adsorbate_name": "tris(tert-butyl)gallium", "adsorbate_formula": "C12H27Ga", "surface": "α-cristobalite SiO₂(101) with 4.9 single silanols per nm²", "series": ["Adsorption of compounds of Ga on α-cristobalite SiO₂(101) with 4.9 single silanols per nm², changing the ligands", "Adsorption of Ga(tBu)3 on the metals, nitrides and oxides that meet in selective deposition, changing the surface"], "definition": "The energy of the slab with one adsorbate, less those of the relaxed clean slab and the free adsorbate, so that a negative one means binding. It has no zero-point, thermal or spin–orbit term.", "method": "Plane-wave PAW DFT, with a dipole correction and Gaussian smearing of 0.01 eV, extrapolated to none. r²SCAN+rVV10 relaxed the slabs at a cutoff of 570 eV with the Γ point. rev-vdW-DF2, RPBE-D3, HSE06-D3 and ωB97M-V are self-consistent single points on those structures, at 510 eV (570 for ωB97M-V). D3 is the dftd3 library's, with zero damping for RPBE and Becke–Johnson damping for HSE06. The free adsorbate is in a box, at Γ, relaxed from a conformer that the learned potential OrbMol chose. The DFT code's cutoffs are the middle of a smooth edge, and its single points have its search for lower electronic states. The slab's runs have no spin, and that with the adsorbate was tested for a magnetic state.", "slab": "The slab was cut from the bulk crystal, with two sheets of tetrahedra. Its lowest layers are held at the bulk's places, and their cut bonds are capped with H. Its top was annealed with the learned potential PET-MAD-S 1.6, and r²SCAN+rVV10 then chose among several forms. Its cell has 64 O, 32 Si and 16 H, and one adsorbate on one side, which is 0.61 per nm².", "search": "The learned potential PET-MAD with D3 and another learned potential proposed poses from 240 starts and 48 further moves. DFT took a few steps in 10 trials, and went on to relax 4. The search was for the whole molecule, and didn't look for its reactions, whose products may lie much lower. Starts were put in contact, so a barrier may lie between the gas and a structure here.", "known_errors": "Against 14 measured energies of small molecules on hydroxylated silica, r²SCAN+rVV10 failed our check. It missed them by 0.51 eV on average (95% of their mean), mostly binding too strongly, and changes between like cases by 0.30 eV (326%). The other methods' errors in the energies were 83% in rev-vdW-DF2, 78% in RPBE-D3, 101% in HSE06-D3 and 93% in ωB97M-V. All but one of those cases set a powder against the best site of a small patch of glass, which has deep hollows and strained Si. They leave out additions across a Si–O bond, by a rule made after the first results. On quartz, the one crystal, r²SCAN+rVV10's error was 5%. None of those adsorbates had Ga. In 76 adsorptions of molecules on silicon and, less often, its oxide and nitride, mostly weak ones, the mean differences from our values corrected to CCSD(T) were 8% (0.05 eV) for r²SCAN+rVV10, 10% for rev-vdW-DF2, 12% for ωB97M-V, 15% for RPBE-D3 and 17% for HSE06-D3. In 70 random cases, two searches that were at least as thorough as this one differed by over 0.05 eV in five (by up to 1.2 eV, or about 50%), and in a sixth only one of them found a minimum with the molecule whole. So a lower structure is missed in a few per cent or more. In 25 cases, 1.3 to 2 times the area moved the energy by 0.02 eV on average (1%), and 0.19 at most. In 27 cases on nine crystalline faces, a slab half as thick again moved it by 0.01 eV on average (1%) and 0.08 at most, but on rutile TiO₂(110) the thickness moved it by up to 0.3 eV (12%).", "adsorption_energy_eV": {"r²SCAN+rVV10": -1.18, "rev-vdW-DF2": -0.95, "RPBE-D3": -0.85, "HSE06-D3": -1.19, "ωB97M-V": -1.24}, "agreement": "The 5 functionals agree on the sign. They span 0.39 eV, or 33% of r²SCAN+rVV10's value.", "log10_of_the_desorption_rate_per_s": {"about": "Only an estimate, which takes the binding energy for the barrier. Its prefactor of 1e16 per second is assumed, and could be off by two or three powers of ten. Each 0.1 eV of error in the energy is about another, and r²SCAN+rVV10 mostly binds too strongly, so the true rate is probably higher, and may lie outside the range. A reaction may come first.", "150 °C": {"r²SCAN+rVV10": 2, "range_over_the_functionals": [1, 6]}, "300 °C": {"r²SCAN+rVV10": 6, "range_over_the_functionals": [5, 9]}}, "in_r²SCAN+rVV10": {"geometry": {"about": "A bond here is a distance within 0.4 Å of the sum of two covalent radii, or 0.3 Å with H.", "binding": "Its Ga is bonded to 1 O of the surface.", "bonds_to_the_surface": {"adsorbate Ga (which had bonds to 3 C) to surface O (which had bonds to 1 H and 1 Si)": {"ang": [2.25], "bond_index_ICOBI": [0.27]}}, "height_of_its_lowest_C_over_the_outermost_O_ang": 1.16, "its_most_changed_bonds_free_and_adsorbed_ang": {"Ga–C": [[2.016, 2.033], [2.016, 2.026], [2.016, 2.022]]}, "angles_free_and_adsorbed_deg": {"at its bonded Ga": [[119.6, 119.6, 119.6], [117.4, 118.0, 118.1]]}, "largest_move_in_the_slab_but_for_H_ang": {"O": 0.44}, "shortest_distance_to_its_periodic_images_ang": 5.7}, "parts_of_the_energy_eV": {"straining_the_slab": 0.13, "straining_the_adsorbate": 0.11, "between_its_periodic_images_without_the_slab": -0.01, "joining_the_two_in_those_shapes": -1.41}, "rVV10's_term_within_the_whole_eV": -0.61, "bader_charges_e": {"net_on_the_adsorbate's_atoms": 0.01, "at_its_closest_bonds_before_and_after": {"adsorbate Ga (which had bonds to 3 C)": [1.21, 1.29], "surface O (which had bonds to 1 H and 1 Si)": [-1.45, -1.45]}}, "dipole_of_the_free_adsorbate_debye": 0.08, "shift_of_the_vacuum_level_on_adsorption_eV": 0.08, "other_relaxed_structures": [{"binding": "Its Ga is bonded to 1 O of the surface.", "closest_bonds": ["adsorbate Ga (which had bonds to 3 C) to surface O (which had bonds to 1 H and 1 Si), 2.27 Å"], "energy_from_the_same_zero_eV": -1.15}, {"binding": "Its Ga is near enough to the surface's O for a long or partial bond.", "closest_bonds": ["adsorbate Ga (which had bonds to 3 C) to surface O (which had bonds to 1 H and 1 Si), 2.28 Å"], "energy_from_the_same_zero_eV": -1.12}], "structure": {"about": "In Å, from the slab's nearest atom, with z along the outward normal.", "cell_ang": [[12.857, 0.0, 0.0], [-2.052, 12.692, 0.0], [0.0, 0.0, 32.0]], "adsorbate": ["Ga 1.07 1.43 1.94", "C 0.06 3.64 3.48", "C -0.23 2.96 2.14", "C -0.10 4.00 1.02", "C -1.68 2.48 2.15", "H 1.08 4.05 3.52", "H -0.63 4.47 3.65", "H -0.05 2.95 4.32", "H -0.33 3.58 0.04", "H -0.79 4.83 1.19", "H 0.90 4.43 0.97", "H -2.37 3.34 2.29", "H -1.89 1.79 2.98", "H -1.95 1.96 1.22", "C 3.82 0.92 0.95", "C 3.05 1.86 1.88", "C 3.57 1.68 3.31", "C 3.33 3.30 1.46", "H 3.50 1.02 -0.09", "H 4.90 1.17 0.98", "H 3.73 -0.13 1.24", "H 3.06 2.34 4.02", "H 3.47 0.66 3.67", "H 4.64 1.93 3.35", "H 4.41 3.49 1.48", "H 2.98 3.51 0.44", "H 2.85 4.03 2.12", "C 0.28 -0.19 4.20", "C 0.51 -0.38 2.69", "C 1.61 -1.43 2.50", "C -0.78 -0.94 2.09", "H -0.55 0.49 4.40", "H 1.17 0.21 4.70", "H 0.04 -1.15 4.68", "H 1.89 -1.54 1.44", "H 1.27 -2.41 2.86", "H 2.52 -1.18 3.04", "H -1.09 -1.84 2.64", "H -0.66 -1.28 1.05", "H -1.61 -0.23 2.13"], "nearest_atoms_of_the_slab": ["H 0.00 0.00 0.00", "H -2.89 3.47 0.34", "H 1.42 -2.79 -0.16", "O 0.57 0.77 -0.14", "H -3.22 -0.25 0.20", "O -0.73 2.17 -2.01", "O 0.56 -2.84 -0.58", "O 1.88 2.40 -1.61", "O -3.07 0.30 -0.57", "O 6.21 3.56 -0.61", "O -3.55 3.94 -0.19", "O 4.41 2.53 -2.31", "O 2.98 -1.01 -2.03", "O 3.98 -2.61 -0.25", "O 3.06 4.72 -2.20", "Si 0.64 1.39 -1.67", "O -1.87 5.53 -1.58", "Si 2.94 3.16 -2.57", "O 5.56 -0.87 -1.58", "O 2.40 6.76 -0.61", "H 7.11 3.51 -0.26", "H 3.29 6.68 -0.23", "O 0.65 5.67 -2.31", "H 5.96 6.03 -0.10", "Si 4.29 -1.87 -1.66", "Si -3.15 4.55 -1.64", "H 4.26 -3.53 -0.16", "Si 5.96 2.86 -2.06"]}}, "orbital_levels_from_the_vacuum_eV": {"about": "A thin slab's edges differ from a thick crystal's, and may be those of either face. An empty level within 1.2 eV of the vacuum is left out.", "r²SCAN+rVV10": {"clean_slab_over_the_whole_zone": {"highest_filled": -8.31, "lowest_empty": -1.59}, "free_adsorbate": {"highest_filled": -5.4, "lowest_empty": -1.4}, "with_the_adsorbate_on_the_mesh": {"highest_filled": -5.23, "lowest_empty": -1.63, "shares_of_those_on_the_adsorbate": [0.99, 0.1]}}, "HSE06": {"clean_slab_over_the_whole_zone": {"highest_filled": -9.17, "lowest_empty": -1.4}, "free_adsorbate": {"highest_filled": -5.94}, "with_the_adsorbate_on_the_mesh": {"highest_filled": -5.75, "lowest_empty": -1.4, "shares_of_those_on_the_adsorbate": [0.99, 0.17]}}}, "runs_below": "They are those on the slab with its adsorbate, and any that ran out of memory. The references' had like inputs, and are left out with their warnings. The first steps were stopped after six on purpose, which the DFT code can call a failure.", "run_times": ["run in the DFT code that needed more memory, 4 runs: 42 to 133 s each on 8 vCPUs (AMD EPYC).", "relaxations with a learned potential, and not DFT (152 atoms): 69 s on one shared H100.", "search for poses with the learned potential PET-MAD-S 1.6.0 and D3 (152 atoms): 2,284 s on 16 vCPUs (Intel Xeon).", "r²SCAN+rVV10 first steps from several poses in the DFT code, 3 runs (152 atoms): 224 to 587 s each on 8 vCPUs (AMD EPYC).", "r²SCAN+rVV10 relaxation, 4 runs (152 atoms): 60 to 312 s each on 8 vCPUs (AMD EPYC, Intel Xeon).", "r²SCAN+rVV10 single point, 3 runs (152 atoms): 86 to 233 s each on 16 vCPUs (AMD EPYC).", "rev-vdW-DF2 and RPBE single points (152 atoms): 73 s on 8 vCPUs (AMD EPYC).", "HSE06 single point (152 atoms): 13 s on one H200.", "ωB97M-V single point (152 atoms): 26 s on one H200."]}